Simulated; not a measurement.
{"formula": "Ca2CuIn3", "space_group": "Cm", "property": "optical response and colour of a metal", "method": {"name": "r²SCAN", "program": "dft", "known_error": "In our tests on 21 metals, its reflectance near 633 nm missed the measured one by 4 percentage points in the median, but by 19 to 28 in copper, TiN and AuAl₂, and in an earlier test by 38 in VN."}, "notes": ["The spectrum is that of independent particles, without local fields or spin–orbit coupling. The free electrons' damping isn't calculated, but taken as 0.1 eV. The transitions between bands are smeared by 0.1 eV, and their lifetimes, which would smooth peaks and dips, are left out.", "A reflectance is a flat surface's at normal incidence, and the colour is that of its mirror reflection in daylight. They and ε are means over polarisations. The film is free-standing and has that mean ε, and the sunlight is AM1.5G. The sphere is far smaller than the wavelength, and a value for a range is a mean over photon energy. The dip is the lowest clear local minimum from 390 to 750 nm, and its place is only rough.", "The lowest plasmon is taken as the first energy at which ε₁ rises through zero with an ε₂ under 2, or under 5 if that zero is sharp. The strongest peak of energy loss can lie far higher. Over 8 eV ε₁ often grazes zero, so the plasmon can be many eV wide, and another zero could have counted. Its energy hasn't been tested against measurement."], "structure": {"cell": {"a": 11.124, "b": 4.737, "c": 7.537, "beta": 131.74}, "sites": [["Ca", "2a", 0, 0, 0], ["Ca", "2a", 0.0902, 0, 0.5846], ["Cu", "2a", 0.3714, 0, 0.5608], ["In", "2a", 0.3797, 0, 0.1967], ["In", "2a", 0.6809, 0, 0.9619], ["In", "2a", 0.7244, 0, 0.4172]], "relaxed_in": "r²SCAN", "starting_structure": "a calculated one from the Materials Project"}, "values": {"unscreened_plasma_energy_of_free_electrons_eV": 4.0, "least_unscreened_plasma_energy_over_polarisations_eV": 3.48, "polarisation_of_plasmon_and_onset": "in the direction in which the crystal conducts best", "lowest_plasmon_eV": 11.49, "interband_onset_eV": null, "reflectance_percent": {"450 nm": 56, "550 nm": 62, "633 nm": 61, "650 nm": 61}, "permittivity_at_633_nm": {"ε1": -4.9, "ε2": 24}, "dip_in_reflectance": {"wavelength_nm": 410, "reflectance_percent": 51}, "interband_ε2": {"0.5 eV": 31, "0.75 eV": 35, "1 eV": 30, "1.25 eV": 26, "1.5 eV": 26, "2 eV": 23, "3 eV": 11, "5 eV": 4.7}, "plasmonic_quality_−ε1/ε2_at_633_nm": 0.2, "colour_CIELAB": {"L*": 83, "a*": -2, "b*": 5, "C*": 5}, "sunlight_absorbed_by_an_opaque_piece_percent": 40, "daylight_through_a_10_nm_film_percent": 22, "width_of_hyperbolic_range_eV": 0.0, "absorption_of_a_small_sphere_in_water_um2_per_um3": {"400 to 700 nm": 18, "700 to 1350 nm": 5.1}, "mean_interband_ε2_from_800_to_2500_nm": 30}, "ground_state": {"method": "r²SCAN", "program": "dft", "energy_above_hull_meV_per_atom": 39, "magnetic_order": "none"}, "notes_on_the_results": {"notes": ["The free electrons' plasma energy is 4.00 eV (4.5 along b, 4.0 nearly perpendicular to the bc plane and 3.5 at 6° from c). The plasmon is given for light polarised in the direction in which the crystal conducts best. That polarisation's ε₁ first rises through zero at 1.37 eV, but with an ε₂ of 15 that is too damped to count as a plasmon. The lowest zero that is sharp, or has little loss, is the plasmon at 11.49 eV.", "For light polarised in the direction in which the crystal conducts best, the ε₂ of the transitions between bands is already over 1 at 0.3 eV, the lowest energy that is looked at, so no onset is given. A clear window, in which it stays under 1 just above the plasmon, is looked for only where the plasmon lies under 5 eV.", "At 633 nm, depending on the polarisation, the reflectance runs from 59 to 64%, a contrast of 4 points by the unrounded values.", "The absorption of a small sphere of it in water has no strong, clear peak between 0.5 and 5 eV, but rises to 108 μm² per μm³ by 5 eV. The sphere's plasmon needs ε₁ near −3.5 and a small ε₂.", "From 0.65 eV to 1.39 eV, ε₁ is negative for one polarisation and positive for another, and that is the widest of several such stretches. But to count as hyperbolic it has to be larger in size than ε₂ in both, and no such range is 0.05 eV wide. Within that stretch it comes nearest at 1.16 eV, where ε is −11 + 24i along b and 13 + 30i at 10° from c."]}, "run_times": {"this_property": ["r²SCAN single point with independent-particle optics (6 atoms, 450 k-points, 92 bands, k·p interpolation between the k-points): 2.0 min on 4 vCPUs (AMD EPYC)."]}}